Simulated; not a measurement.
{"series": "the O 1s line of O that is bonded to two Al and one Zr at an interface, from that of the amorphous ZrO₂ there, by the stack", "what_changes": "the stack, and the atom's own place and strain", "about": "These values are gathered from the members' own records, and the series may have further members that aren't given here. A pair of members is compared in the methods that have both. The methods disagree on it if two put it in opposite orders, each by more than any stated margin, and it's otherwise too close to tell if one is within that margin. Signs are counted likewise. A percentage is null where the mean size is within the margin. Agreement between methods doesn't show that they're right.", "quantities": [{"quantity": "its shift, in eV", "methods_and_checks": ["XPS binding energies by ΔSCF in VASP 6.6.1, with plane waves to 420 eV and PAW potentials, in the screened hybrid HSE06, the meta-GGA r²SCAN and the GGA PBEsol, each self-consistent. A binding energy is the total energy with one core electron taken from one atom, less the ground state's, with the atoms held. The valence electrons relax about the hole. The hole is spherical and has no spin, and the other core electrons are frozen, so there are no multiplets, spin–orbit splittings, satellites or widths. The structures were relaxed beforehand in our DFT code's HSE06. The runs have the one k-point (¼, ¼, ¼). The electron leaves the cell, and the hole's periodic images are removed by this study's own solution of Komsa and Pasquarello's model, with the layers' calculated optical permittivities. That leaves a lone hole at its nearest interface, with the thick layer on each side going on for ever, and with any layer of under 8.5 Å between them as it is. No layer has free carriers. Each binding energy is calculated as a difference from the same line in a gas, and put on an absolute scale by the measured O 1s at 539.9 eV in H₂O (as given in Huang, J. Chem. Theory Comput., 20, 7990, 2024). A shift uses no measured value. The valence edge of amorphous ZrO₂ is its bulk's, at the layer's middle in the clean stack, in each functional's own bands, and a crystal's includes spin–orbit coupling. Its distance from this cell's last filled level is our DFT code's, with r²SCAN's for PBEsol. A measurement from the Fermi level is higher by that level's height over the edge. Against measurements, this study's HSE06 values (r²SCAN's at metals) were off on average by 0.32 eV (28.4%) in 55 shifts of atoms at interfaces or defects (with the right sign in 50 of the 51 of 0.3 eV or more), 0.33 eV (12.1%) in 16 shifts between layers (with the right sign in 16 of the 16 of 0.3 eV or more) and 0.42 eV (42% of a typical shift of 1 eV) in 38 lines counted from another element's or from a metal's Fermi level. Our marks are 25% with nine right signs in ten for each of the first two groups, and 0.5 eV for the third. By those, the first misses. Without GeO₂'s values, whose miss led us to change Ge's PAW file, the first group was 0.29 eV (26.6%) off, and the first misses. 49 more measured values have no calculated one. A measured peak's assignment to a bonding is itself often inferred, and some were measured on another shell, as Ga's and Ge's 3d. Of the shifts in the first two groups, O's 12 were 0.50 eV (32.1%) off. As a test of the frozen core, HSE06's shifts between gas molecules were set against all-electron ΔSCF in PySCF: O 1s was, on average over 15 shifts, 0.02 eV (1%) off. Each value is one atom's, in one small model, and atoms of one bonding differ by a few tenths of an eV in a glass. The core is frozen but for the hole."], "members": [{"member": "O247 in a stack of amorphous ZrO₂ on amorphous Al₂O₃, 0.1 Å into the amorphous Al₂O₃ from interface 1", "HSE06": 0.83, "r²SCAN": 0.85, "PBEsol": 0.76}, {"member": "O49 in a stack of amorphous ZrO₂ on amorphous Al₂O₃, 0.6 Å into the amorphous ZrO₂ from interface 2", "HSE06": 0.29, "r²SCAN": 0.31, "PBEsol": 0.26}], "agreement": {"margin": 0.1, "all methods": {"on_each_member's_sign": {"agree": 2, "disagree": 0}, "on_each_pair's_order": {"agree": 1, "disagree": 0}}, "r²SCAN against HSE06": {"on_each_member's_sign": {"agree": 2, "disagree": 0}, "on_each_pair's_order": {"agree": 1, "disagree": 0}, "mean_difference": 0.02, "mean_absolute_difference_as_percent_of_the_mean_size": 3.6, "mean_absolute_difference_in_changes_between_members_as_percent_of_their_mean_size": 0.0}, "PBEsol against HSE06": {"on_each_member's_sign": {"agree": 2, "disagree": 0}, "on_each_pair's_order": {"agree": 1, "disagree": 0}, "mean_difference": -0.05, "mean_absolute_difference_as_percent_of_the_mean_size": 8.9, "mean_absolute_difference_in_changes_between_members_as_percent_of_their_mean_size": 7.4}}}]}